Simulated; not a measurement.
{"film": "amorphous In–Ga–Zn oxide (In:Ga:Zn = 10:1:1)", "defect": "one added H", "method": "Plane-wave PAW DFT in VASP 6.6.1, with the potentials In_d, Ga_d_GW, Zn, O and H, at 450 eV, in a periodic amorphous cell of about 72 metal atoms, made self-consistent at the one k-point (¼, ¼, ¼). Each run begins with a rough one in PBEsol, which in a charged cell gives a BRMIX warning, as it starts from neutral atoms. Every run is a single point at a structure that r²SCAN relaxed in our DFT code, in a cell that a learned potential had quenched. A defect's structure is a minimum from a search about one site. It needn't be the lowest there, nor its charge the stable one. The cell has one defect for about 100 O, and a uniform background cancels any charge. Its O are matched to the perfect film's by the least movement, which also names any vacant site, and a distance from the defect is from the nearest of that site and its H. r²SCAN and LAK are meta-GGAs, and HSE06 is a screened hybrid. A shift is a core electron's binding energy, as XPS sees it, less its element's mean in the perfect cell. An initial-state shift has no hole, and is that of the depth of r²SCAN's 1s level, for the metals too. A shift with the hole comes from the cost in total energy of taking an electron from one atom's O 1s, In 3d, Ga 2p or Zn 2p shell and out of the cell, while the valence electrons relax, without spin, and the atoms and the other core electrons are held. That cost less the 1s level's depth is set against its mean over eight O, or two atoms of that metal, drawn at random from the perfect cell, and the difference is added to the initial-state shift. A defect's cell is aligned with the perfect one on the levels of the half of the atoms that lie furthest from the defect. The atoms described are any hydroxyl's O, the nearest metal to any H on metal and, where electrons are trapped, the nearby metal or pair of metals whose spheres gain most s electrons in r²SCAN. Beside an H, those must also match the metals that hold the electrons in our DFT code. If that leaves no O or no metal, the most changed one is added, which is that within 4 Å whose 1s level the defect moves most, up or down. In, Ga and Zn count as bonded to O within 2.65, 2.35 and 2.5 Å, and to H within 2.45, 2.2 and 2.25, and H to O within 1.3.", "film's_making": "The film is modelled by 7 cubic, periodic and stoichiometric cells of 177 atoms, with no surface and no hydrogen of their own. A learned potential cooled each from a melt, at 30 K/ps from 1,900 to 700 K, at no pressure. Most compositions were cooled more slowly, but those like this one then tend to crystallise. 1 more of this film's cells was dropped for beginning to crystallise. r²SCAN relaxed the cells to zero pressure, though a cube keeps a shear stress of about 1 GPa, and aged them: it put a vacancy (neutral, and +2) or a proton at each O, or a hydride beside each metal atom, relaxed, undid that and relaxed again, and kept any form that was over 0.04 eV lower with no O–O or metal–metal bond. A wider search can still find lower ones. A sputtered or ALD film isn't made so, and its structure may differ.", "known_errors": "An initial-state shift can have the wrong sign beside a defect: in our first 450 or so defects, r²SCAN's hole added 0.4 to 1.0 eV at a hydroxyl, and took 0.3 to 1.0 eV from a metal with trapped electrons, 0.2 ± 0.1 from a hydride's metal and 0.1 ± 0.2 from an O beside a vacancy. Beside a charged defect that was alone, with no free carriers, the shifts would be roughly 0.2 eV higher for each positive charge and lower for each negative one, which can be 100% of them, and that isn't added. The few drawn atoms leave the zero of the shifts with a hole unsure by about 0.04 eV, or 8% of a shift of 0.5 eV. In five defects' cells, a cutoff of 600 eV or four k-points moved r²SCAN's shifts by at most 0.01 eV, or 2% of their mean size. Between gases, such shifts were within about 5% of those of PySCF with all electrons, though each metal had only two or three gases. No larger cell was tried, and no second code has repeated a film.", "lab_check": "Against hydroxyls' measured O 1s shifts in eight crystalline hydroxides and oxyhydroxides, r²SCAN's were 14% (0.16 eV) off on average, mostly too small, which passes our bar of 25%. LAK's and HSE06's were 12% off. In amorphous InGaZnO₄, ZnGa₂O₄ and ZnAl₂O₄, seven separations of O 1s from a metal's line, less the same in that metal's own oxide, were 92% (0.23 eV) off in r²SCAN, which misses that bar, though the sources themselves scatter by 0.1 to 0.3 eV. The shifts of metal–metal bonds in GaSe and InSe had the right sign and were 33% too small, but are too few for a test. No shift at a vacancy or a hydride was checked.", "series": "XPS shifts: added H atoms in amorphous In–Ga–Zn oxide (In:Ga:Zn = 10:1:1)", "cell": {"name": "cell 2, site 94", "atoms_with_no_defect": "In60 Ga6 Zn6 O105", "side_Å": 13.31, "film's_density_g/cm³": 6.57}, "charge": "+1", "hydrogen_is": "a hydroxyl", "atoms_within_4_Å_of_the_defect_or_described_below,_by_their_numbers_in_this_cell,_xyz_in_Å": "H 177: 0.00 0.00 0.00; O 94: 0.97 -0.12 0.02; O 150: -2.06 0.45 -1.15; In 30: 1.74 1.84 -0.71; In 13: 1.27 -1.95 -1.32; In 16: 1.53 -1.28 1.98; O 161: -0.99 -2.38 -1.27; O 86: -0.28 2.42 -1.55; Ga 60: -1.94 2.21 -0.64; O 176: 0.64 -0.64 -2.90; O 146: -0.53 -1.89 2.38; O 142: -1.58 2.56 1.11; In 40: -0.94 0.74 -2.98; O 173: 1.28 2.78 1.08; O 138: 1.23 -3.04 0.57; In 42: -2.95 -1.43 -1.00; In 2: -0.91 -3.43 0.68; O 152: -2.84 -2.33 0.94; O 109: 1.47 0.20 3.51; In 25: -2.53 -1.20 2.65; O 159: 3.53 -0.97 1.50", "atoms": [{"line": "O 1s of atom 94", "is": "a hydroxyl's O", "neighbours_(and_how_many_O_each_metal_has)": "In at 2.24 Å (5 O), In at 2.29 Å (6 O), In at 2.34 Å (6 O); H at 0.974 Å", "from_the_defect_Å": 0.97, "in_the_perfect_film": "In at 2.07 Å (5 O), In at 2.10 Å (6 O), In at 2.16 Å (6 O)", "moved_from_there_Å": 0.2, "initial-state_shift_in_r²SCAN_eV": 1.53, "of_which_the_change_from_the_perfect_film_eV": 1.92, "shift_with_the_hole_eV": {"r²SCAN": 2.32, "LAK": 2.48, "HSE06": 2.35}}, {"line": "In 3d of atom 13", "is": "the most changed metal within 4 Å", "neighbours": "O at 2.12, 2.13, 2.15, 2.18, 2.29 and 2.31 Å; nearest metal In at 3.11 Å", "from_the_defect_Å": 2.67, "in_the_perfect_film": "O at 2.10, 2.15, 2.16, 2.18, 2.23 and 2.32 Å; nearest metal In at 3.13 Å", "moved_from_there_Å": 0.07, "initial-state_shift_in_r²SCAN_eV": -0.03, "of_which_the_change_from_the_perfect_film_eV": 0.4, "shift_with_the_hole_eV": {"r²SCAN": -0.03, "LAK": -0.03, "HSE06": -0.04}}], "other_atoms_within_4_Å": {"columns": "the atom (and its neighbours), its distance from the defect in Å, its initial-state shift in r²SCAN, and the change in that from the perfect film, in eV", "rows": ["O 150 (In2Ga) 2.40 0.42 0.25", "In 30 (5 O) 2.64 0.57 0.35", "In 16 (6 O) 2.81 -0.41 0.32", "O 161 (In4) 2.88 0.28 0.13", "O 86 (In3Ga) 2.89 0.56 0.14", "Ga 60 (4 O) 3.01 0.27 0.12", "O 176 (In3) 3.04 -0.19 0.11", "O 146 (In4) 3.09 -0.14 0.15", "O 142 (In2Ga) 3.21 0.25 -0.04", "In 40 (5 O) 3.21 -0.01 0.13", "O 173 (In3) 3.24 0.11 0.10", "O 138 (In4) 3.33 0.13 0.21", "In 42 (5 O) 3.43 0.06 0.14", "In 2 (7 O, was 6 O) 3.61 -0.07 0.11", "O 152 (In3Zn) 3.79 -0.04 0.01", "O 109 (In3) 3.81 -0.17 0.09", "In 25 (5 O) 3.85 0.10 0.01", "O 159 (In3) 3.95 -0.57 0.28"]}, "initial-state_shifts_in_r²SCAN_of_the_cell's_104_O_other_than_a_hydroxyl's": {"mean_change_from_the_perfect_film_of_the_11_within_4_Å_eV": 0.13, "greatest_eV": {"here": 1.04, "at_the_same_sites_in_the_perfect_film": 1.03}, "number_over_+0.8_eV": {"here": 2, "at_the_same_sites_in_the_perfect_film": 2}}, "rough_addition_to_the_shifts_beside_the_defect_if_it_were_alone,_with_no_background_or_free_carriers,_as_a_point_charge_in_the_film's_calculated_static_permittivity_eV": 0.17, "mean_seconds_for_one_hole_on_16_vCPUs,_with_the_last_two_starting_from_r²SCAN's_orbitals": {"the start in PBEsol": 318, "r²SCAN": 414, "LAK": 480, "HSE06": 2900}, "run_times": ["r²SCAN ground state, with core levels and field gradients, in VASP, 2 runs (177 to 178 atoms): 630 to 806 s each on 16 vCPUs (AMD EPYC, Intel Xeon).", "single points with a core hole in r²SCAN, then LAK, then HSE06, in VASP, 2 runs (178 atoms): 4,113 to 4,117 s each on 16 vCPUs (AMD EPYC).", "LAK ground state, with core levels and field gradients, in VASP (178 atoms): 754 s on 16 vCPUs (AMD EPYC).", "HSE06 ground state, with core levels and field gradients, in VASP (178 atoms): 3,400 s on 16 vCPUs (AMD EPYC)."]}